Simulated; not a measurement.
{"formula": "Rb2NaTlBr4", "space_group": "P2/m", "property": "relaxed structure and formation energy", "method": {"name": "r²SCAN+rVV10", "program": "our DFT code"}, "notes": ["A learned potential took the relaxation's first steps, and DFT finished it. No distortion of lower symmetry was looked for, except any that an order of spins or orbitals brings, so the crystal may be unstable against one.", "The values with spin–orbit coupling rest on a further run, with no atom moved. All the others leave it out. In our tests on six compounds, our DFT code and VASP differed by 0.01 eV per atom on average in the coupling's effect on the formation energy.", "The hull is built from a list of measured and predicted phases of these elements, in the same method. Most of those were relaxed by a learned potential and then loosely by DFT, which in a few left the potential's cell as it was.", "Without spin–orbit coupling, which lowers free atoms of Tl, Pb, Bi and Po, the cohesive energy is too high.", "A label such as Rb1 counts that element's sites, in the structure's order.", "The formation energy is relative to bcc Rb, bcc Na, hcp Tl and solid Br₂.", "Our list of phases has no other structure of this formula, so none was compared.", "Without spin–orbit coupling, the gap in r²SCAN+rVV10 of a halide of Tl or Pb is typically about 10% too narrow.", "With spin–orbit coupling a gap in r²SCAN+rVV10 is usually too narrow, so it needn't be nearer the real one than the gap without."], "values": {"formation_energy_eV_per_atom": -1.643, "energy_above_hull_meV_per_atom": 38, "cohesive_energy_eV_per_atom": 3.03, "band_gap_eV": 3.83, "gap_is_direct": false, "least_direct_gap_eV": 3.96, "density_g_per_cm3": 4.2, "volume_Å3_per_atom": 35.5, "magnetic_order": "none", "formation_energy_with_spin_orbit_eV_per_atom": -1.62, "band_gap_with_spin_orbit_eV": 3.61, "least_direct_gap_with_spin_orbit_eV": 3.75, "dimensions_of_bonding": 3, "is_polar": false, "nearest_neighbours_Å": {"Na–Br": 3.08, "Tl–Br": 3.27, "Rb–Br": 3.32}, "neighbours": {"Rb1": "6 Br at 3.32 Å [RbBr₆ octahedron, angles 84 to 96°]", "Rb2": "6 Br (4 at 3.46 and 2 at 3.49 Å) [RbBr₆ octahedron, angles 84 to 96°]", "Na": "6 Br (2 at 3.08 and 4 at 3.12 Å) [NaBr₆ octahedron, angles 84 to 96°]", "Tl": "6 Br at 3.27 Å [TlBr₆ octahedron, angles 83 to 97°]", "Br1": "2 Na at 3.12 Å, 1 Tl at 3.27 Å and 3 Rb (1 at 3.32 and 2 at 3.46 Å)", "Br2": "1 Na at 3.08 Å, 2 Tl at 3.27 Å and 3 Rb (2 at 3.32 and 1 at 3.49 Å)"}, "lowest_mixture_of_other_formulas": [{"formula": "RbBr", "space_group": "Pm-3m", "share_of_atoms": 0.5, "formation_energy_eV_per_atom": -1.985, "structure_is_from": "the Materials Project"}, {"formula": "NaBr", "space_group": "Fm-3m", "share_of_atoms": 0.25, "formation_energy_eV_per_atom": -1.8, "structure_is_from": "the Materials Project"}, {"formula": "TlBr", "space_group": "Pm-3m", "share_of_atoms": 0.25, "formation_energy_eV_per_atom": -0.954, "structure_is_from": "the Materials Project"}], "energy_above_that_mixture_meV_per_atom": 38}, "structure": {"cell": {"a": 8.007, "b": 4.625, "c": 8.117, "beta": 109.11}, "sites": [["Rb", "1a", 0, 0, 0], ["Rb", "1f", 0, 0.5, 0.5], ["Na", "1e", 0.5, 0.5, 0], ["Tl", "1g", 0.5, 0, 0.5], ["Br", "2m", 0.2776, 0, 0.7734], ["Br", "2n", 0.2699, 0.5, 0.2386]], "relaxed_in": "r²SCAN+rVV10", "before_relaxation": {"source": "a calculated one from the Alexandria database", "space_group": "P2/m", "cell": {"a": 8.206, "b": 4.749, "c": 8.262, "beta": 109.24}, "sites": [["Rb", "1a", 0, 0, 0], ["Rb", "1f", 0, 0.5, 0.5], ["Na", "1e", 0.5, 0.5, 0], ["Tl", "1g", 0.5, 0, 0.5], ["Br", "2m", 0.2758, 0, 0.7713], ["Br", "2n", 0.269, 0.5, 0.2397]]}}, "notes_on_the_results": {"notes": ["Through its 6 Br, Na shares edges with 2 Na and 4 Tl. Through its 6 Br, Tl shares edges with 4 Na and 2 Tl. That count leaves out Rb.", "The RbBr in the mixture lies 3 meV per atom below its usual form, which is in space group Fm-3m (COD 9009737).", "No moments survive from a start with parallel spins.", "The band gap is indirect, from the zone-boundary point k = (0, 0, 0.5) to the zone-boundary point k = (0.5, 0, 0). The least direct gap lies at the zone-boundary point k = (0.5, 0, 0). Here k is in the reciprocal axes of the conventional cell."], "on_the_method": {"known_error": "On compounds with a large volume per atom in our tests, it missed measured formation enthalpies by 0.06 eV per atom and volumes by 1.7% on average. Its competing phases and elements may have used any of our builds. Put on one zero, their energies agreed within 0.13 meV per atom in nine of ten, but about one magnetic run in fifty ended in another state."}}, "run_times": {"relaxation_and_ground_state": ["The learned potential PET-MAD, first guess at the structure, which DFT may not use (8 atoms): 11 s on 4 vCPUs (AMD EPYC).", "Our DFT code, r²SCAN+rVV10 single point, 2 runs (8 atoms): 7 s (32 k-points, spin-polarised) and 7 s (24 k-points) on 4 vCPUs.", "Our DFT code, r²SCAN+rVV10 relaxation (8 atoms, 32 k-points, 5 steps): 7 s on 4 vCPUs (AMD EPYC).", "Our DFT code, r²SCAN+rVV10 relaxation (8 atoms, 128 k-points, 2 steps): 6 s on 16 vCPUs (AMD EPYC).", "Our DFT code, r²SCAN+rVV10 single point with band energies (8 atoms, 32 k-points, bands at 96 k-points): 9 s on 16 vCPUs (Intel Xeon).", "Our DFT code, r²SCAN+rVV10 single point with band energies (8 atoms, 32 k-points, bands at 22 k-points): 11 s on 4 vCPUs (Intel Xeon).", "Our DFT code, r²SCAN+rVV10+SOC single point with band energies, 2 runs (8 atoms, 24 k-points): 4 s (bands at 13 k-points) and 7 s (with a search for the band edges over many further k-points) on 16 vCPUs.", "Together these used 9.8 vCPU-minutes."]}}